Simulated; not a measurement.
{"material": "amorphous Al₀.₈Er₀.₂O₁.₅ on monolayer WSe₂", "family": "amorphous insulators on monolayer channels", "design": {"channel": "WSe2", "host": "Al", "guest": "Er", "share": 0.2, "nitrogen": 0}, "what": "one cell of amorphous Al₀.₈Er₀.₂O₁.₅", "formula": "Al37Er9O69", "method": "Quenched from the melt with the learned potential PET-MAD, which also gave the vibrations, and relaxed with its cell in r²SCAN (our DFT code). The gap with vibrations is from one snapshot, so its difference from the gap at rest is noisy. A gap is at Γ. It passes over one filled level for every 20 anions, and up to as many empty ones that are spread over fewer than ten atoms. Our DFT code is version 0.2.0, and VASP is version 6.6.1, in our patched build r10. PET-MAD gives forces in two ways, as the gradient of its energy and by a quicker direct prediction, which needn't agree with it. This cell was quenched with the gradient, and the glasses in the method's own check against measurements with the direct forces. The optical permittivity is from r²SCAN in VASP.", "check_against_measurements": {"summary": "This method failed its check, against 20 barriers for holes by photoemission on MoS₂ and WS₂ of one or more layers. A change of insulator was 1.31 eV off (root mean square), where 0.5 was allowed and predicting no change gives 1.28. The values were 1.0 eV off, and the worst, one each of TiO₂ and ZnO, 2.5 eV. Three changes of channel on silica were 0.95 eV off, against 0.57. Six conduction edges by internal photoemission were from 0.4 eV too low to 1.4 eV too high. These figures are from before hydrogen was tethered to the anions in the melt. The channel's gap, which the barrier for electrons subtracts, is unchecked, as are the density, the permittivity and the bonds.", "properties": {}}, "known_limit": "Where our DFT code holds a lanthanide's 4f shell in the core, it uses pslibrary's PAW files with an added f projector. That projector was set by agreement with VASP, so a repeat in VASP isn't wholly independent.", "caveats": ["The learned potential treated Er as Y. DFT has Er with its 4f shell in the core, so the edges leave out any 4f levels.", "By our own rule, a cell is partly crystallised if its cations' strongest Bragg peak is over half a perfect crystal's. Glassy ones have 0.15 to 0.4 of it, and some lie between.", "The hybrid's gaps of these glasses can miss those of real films by about 2 eV either way. Silica's is 9.9 eV against a measured 8.9 (Afanas'ev and Stesmans, 2000)."], "quench_ps": 13.8, "partly_crystallised": false, "density_g_cm3": 4.327, "optical_permittivity_zz": 2.897, "gap_ev": {"r2scan": 4.325, "hse06": 5.384, "dielectric_dependent_pbe0": 7.042, "dielectric_dependent_pbe0_with_vibrations": 6.63}, "cations": {"Al": {"anions_around": 4.432, "median_bond_angstrom": 1.797}, "Er": {"anions_around": 6.889, "median_bond_angstrom": 2.291}}, "largest_force_left_ev_angstrom": 0.157, "structure_from_learned_potential": {"lattice_angstrom": [[11.227, 0.0, 0.0], [0.0, 11.227, 0.0], [0.0, 0.0, 11.227]], "sites_fractional": [["O", 0.4485, 0.9508, 0.9866], ["O", 0.9725, 0.4329, 0.1703], ["O", 0.8964, 0.5415, 0.3714], ["O", 0.4111, 0.7663, 0.1152], ["Al", 0.2107, 0.1519, 0.8923], ["Al", 0.9091, 0.4595, 0.0184], ["Al", 0.5313, 0.5812, 0.858], ["Al", 0.8755, 0.6021, 0.5155], ["O", 0.2485, 0.0794, 0.4256], ["Er", 0.7563, 0.4886, 0.2342], ["O", 0.9778, 0.9733, 0.8611], ["Al", 0.7513, 0.7427, 0.1169], ["Er", 0.5198, 0.6282, 0.5369], ["O", 0.0093, 0.6859, 0.5519], ["Al", 0.9593, 0.1578, 0.8984], ["Al", 0.4879, 0.6719, 0.2171], ["Al", 0.1178, 0.9028, 0.8286], ["O", 0.9037, 0.7457, 0.7712], ["O", 0.0014, 0.5397, 0.9136], ["Al", 0.8743, 0.2423, 0.376], ["O", 0.4206, 0.5322, 0.2084], ["Al", 0.8973, 0.9471, 0.2896], ["O", 0.3785, 0.1149, 0.1744], ["Al", 0.1181, 0.0312, 0.1351], ["O", 0.1413, 0.1477, 0.2438], ["O", 0.7622, 0.4135, 0.0484], ["Al", 0.8546, 0.317, 0.6541], ["Er", 0.3798, 0.4267, 0.029], ["O", 0.9787, 0.9657, 0.1453], ["O", 0.5531, 0.444, 0.9205], ["O", 0.6055, 0.4518, 0.5217], ["O", 0.0043, 0.3536, 0.6555], ["O", 0.0913, 0.1608, 0.7839], ["Al", 0.978, 0.8097, 0.6425], ["O", 0.0896, 0.924, 0.6727], ["O", 0.5838, 0.7159, 0.9232], ["O", 0.3754, 0.5859, 0.8879], ["O", 0.2202, 0.316, 0.5751], ["O", 0.9698, 0.3171, 0.9472], ["Al", 0.3869, 0.9458, 0.135], ["Al", 0.6811, 0.4664, 0.6577], ["Al", 0.6998, 0.1538, 0.764], ["O", 0.4126, 0.9776, 0.687], ["Er", 0.2092, 0.6282, 0.5256], ["O", 0.2288, 0.9261, 0.1763], ["O", 0.8243, 0.2417, 0.5222], ["O", 0.8303, 0.4893, 0.6196], ["O", 0.6299, 0.062, 0.1269], ["Al", 0.3738, 0.976, 0.8428], ["O", 0.7605, 0.7054, 0.5027], ["Al", 0.5313, 0.1707, 0.1789], ["Al", 0.4145, 0.8519, 0.391], ["Er", 0.103, 0.3002, 0.1044], ["O", 0.0156, 0.3236, 0.3912], ["O", 0.5079, 0.9525, 0.4696], ["O", 0.2239, 0.9836, 0.9013], ["O", 0.2681, 0.8001, 0.4017], ["O", 0.6786, 0.0024, 0.8369], ["Al", 0.0237, 0.47, 0.3178], ["Al", 0.0066, 0.6904, 0.8784], ["O", 0.1435, 0.747, 0.8243], ["Al", 0.695, 0.0642, 0.9857], ["O", 0.3298, 0.3099, 0.3438], ["Al", 0.9106, 0.9342, 0.0028], ["O", 0.9268, 0.1009, 0.3365], ["O", 0.3667, 0.8086, 0.8381], ["O", 0.4919, 0.7175, 0.3688], ["O", 0.1979, 0.5552, 0.713], ["Al", 0.549, 0.9779, 0.6192], ["O", 0.8541, 0.8023, 0.2256], ["O", 0.0487, 0.9194, 0.3601], ["O", 0.7543, 0.3158, 0.3125], ["Al", 0.7548, 0.8601, 0.5181], ["Al", 0.5957, 0.9969, 0.3368], ["O", 0.2278, 0.313, 0.9392], ["O", 0.64, 0.6568, 0.1808], ["Al", 0.3495, 0.3547, 0.4961], ["O", 0.2364, 0.4155, 0.159], ["O", 0.3634, 0.6912, 0.6307], ["O", 0.4763, 0.9231, 0.2616], ["O", 0.6333, 0.1084, 0.6271], ["Al", 0.9723, 0.7236, 0.1471], ["Al", 0.2917, 0.6761, 0.7777], ["Er", 0.7173, 0.8143, 0.8103], ["Al", 0.1617, 0.8289, 0.2917], ["Al", 0.0838, 0.071, 0.3956], ["Al", 0.6398, 0.3379, 0.9908], ["O", 0.8689, 0.162, 0.7482], ["O", 0.5647, 0.1504, 0.3328], ["O", 0.7058, 0.3213, 0.7134], ["Er", 0.6257, 0.2566, 0.4872], ["Al", 0.3025, 0.4669, 0.2953], ["O", 0.8593, 0.6192, 0.0957], ["O", 0.608, 0.5871, 0.7226], ["Al", 0.4498, 0.7881, 0.9664], ["O", 0.7664, 0.858, 0.0079], ["O", 0.8782, 0.9253, 0.5983], ["O", 0.7413, 0.943, 0.3786], ["O", 0.6608, 0.2056, 0.9134], ["O", 0.4401, 0.2474, 0.5577], ["Al", 0.9853, 0.0571, 0.6772], ["Er", 0.3017, 0.1281, 0.6228], ["O", 0.851, 0.0876, 0.9962], ["O", 0.1637, 0.5135, 0.3658], ["O", 0.9945, 0.7873, 0.003], ["Al", 0.2937, 0.163, 0.3003], ["O", 0.6417, 0.8532, 0.6318], ["O", 0.1001, 0.1269, 0.0127], ["Al", 0.074, 0.2885, 0.5356], ["Er", 0.1137, 0.4091, 0.8021], ["O", 0.0537, 0.1298, 0.545], ["O", 0.3475, 0.1402, 0.8185], ["O", 0.5323, 0.3064, 0.1044], ["O", 0.0962, 0.7055, 0.2297], ["O", 0.3664, 0.5058, 0.4593]]}, "structure_after_r2scan": {"lattice_angstrom": [[10.865, -0.533, 0.173], [-0.533, 11.419, -0.148], [0.173, -0.148, 11.189]], "sites_fractional": [["O", 0.4459, 0.9189, 0.0085], ["O", 0.0015, 0.479, 0.1295], ["O", 0.8964, 0.5604, 0.3402], ["O", 0.4017, 0.6844, 0.1027], ["Al", 0.2405, 0.1993, 0.9121], ["Al", 0.9403, 0.4499, 0.9827], ["Al", 0.5258, 0.5783, 0.8617], ["Al", 0.8608, 0.6154, 0.4848], ["O", 0.2315, 0.0858, 0.4302], ["Er", 0.7784, 0.4776, 0.1922], ["O", 0.967, 0.979, 0.8677], ["Al", 0.7505, 0.7378, 0.1191], ["Er", 0.5075, 0.6203, 0.5366], ["O", 0.0008, 0.693, 0.5347], ["Al", 0.9842, 0.1612, 0.8947], ["Al", 0.4889, 0.6445, 0.2234], ["Al", 0.1009, 0.8884, 0.8505], ["O", 0.8847, 0.7341, 0.7654], ["O", 0.0105, 0.5271, 0.8649], ["Al", 0.882, 0.2323, 0.3543], ["O", 0.4214, 0.5026, 0.2311], ["Al", 0.8808, 0.9315, 0.3204], ["O", 0.4093, 0.1331, 0.2087], ["Al", 0.1561, 0.022, 0.0955], ["O", 0.1477, 0.1284, 0.23], ["O", 0.7813, 0.4363, 0.0006], ["Al", 0.8475, 0.3555, 0.6061], ["Er", 0.3485, 0.4768, 0.0451], ["O", 0.0102, 0.9365, 0.1141], ["O", 0.5328, 0.4529, 0.9482], ["O", 0.5461, 0.4151, 0.5403], ["O", 0.9982, 0.3608, 0.6352], ["O", 0.1312, 0.1746, 0.7887], ["Al", 0.993, 0.8015, 0.6498], ["O", 0.0904, 0.9411, 0.6867], ["O", 0.5789, 0.7205, 0.9152], ["O", 0.3668, 0.5996, 0.8758], ["O", 0.2218, 0.3106, 0.5994], ["O", 0.9927, 0.3132, 0.9435], ["Al", 0.4279, 0.9841, 0.1499], ["Al", 0.6559, 0.4551, 0.6508], ["Al", 0.7128, 0.1526, 0.7709], ["O", 0.386, 0.9951, 0.7212], ["Er", 0.2005, 0.6293, 0.5179], ["O", 0.2553, 0.9359, 0.1843], ["O", 0.8046, 0.2669, 0.4845], ["O", 0.8029, 0.4974, 0.5811], ["O", 0.6059, 0.0698, 0.1194], ["Al", 0.3615, 0.975, 0.8841], ["O", 0.7319, 0.6973, 0.5003], ["Al", 0.568, 0.1915, 0.2063], ["Al", 0.4102, 0.8369, 0.3954], ["Er", 0.0527, 0.2851, 0.1476], ["O", 0.0462, 0.2646, 0.3854], ["O", 0.4913, 0.9486, 0.4876], ["O", 0.2046, 0.9641, 0.9451], ["O", 0.253, 0.8003, 0.4031], ["O", 0.6824, 0.0115, 0.8546], ["Al", 0.0412, 0.5714, 0.2573], ["Al", 0.9984, 0.6723, 0.8457], ["O", 0.1208, 0.7479, 0.754], ["Al", 0.6931, 0.0934, 0.9905], ["O", 0.3342, 0.3076, 0.368], ["Al", 0.8979, 0.965, 0.0124], ["O", 0.9076, 0.0848, 0.3238], ["O", 0.3405, 0.8091, 0.8496], ["O", 0.4819, 0.7078, 0.371], ["O", 0.2067, 0.5546, 0.6939], ["Al", 0.5208, 0.9647, 0.6443], ["O", 0.8461, 0.8139, 0.2259], ["O", 0.038, 0.9236, 0.3636], ["O", 0.8587, 0.3089, 0.23], ["Al", 0.7362, 0.8454, 0.5424], ["Al", 0.5991, 0.9909, 0.3656], ["O", 0.2612, 0.3533, 0.9153], ["O", 0.6436, 0.6349, 0.1822], ["Al", 0.3685, 0.3512, 0.5209], ["O", 0.2243, 0.3805, 0.1736], ["O", 0.3664, 0.7151, 0.6131], ["O", 0.4906, 0.9131, 0.2702], ["O", 0.631, 0.0915, 0.6455], ["Al", 0.9823, 0.7702, 0.1123], ["Al", 0.2885, 0.6849, 0.7588], ["Er", 0.7226, 0.8303, 0.8233], ["Al", 0.1613, 0.8494, 0.2935], ["Al", 0.0705, 0.0849, 0.3829], ["Al", 0.6384, 0.3545, 0.9897], ["O", 0.8795, 0.1473, 0.7569], ["O", 0.6141, 0.1441, 0.3485], ["O", 0.7092, 0.319, 0.6957], ["Er", 0.6016, 0.2257, 0.5258], ["Al", 0.2899, 0.445, 0.3128], ["O", 0.8691, 0.6475, 0.0807], ["O", 0.5901, 0.5695, 0.7192], ["Al", 0.4273, 0.7628, 0.9691], ["O", 0.7741, 0.8549, 0.0142], ["O", 0.8716, 0.9056, 0.6173], ["O", 0.7335, 0.9282, 0.409], ["O", 0.6657, 0.2227, 0.9118], ["O", 0.4154, 0.2134, 0.5725], ["Al", 0.9651, 0.0377, 0.6786], ["Er", 0.2537, 0.1026, 0.6273], ["O", 0.856, 0.1089, 0.016], ["O", 0.1589, 0.5322, 0.3467], ["O", 0.0378, 0.7747, 0.9598], ["Al", 0.2892, 0.1689, 0.3064], ["O", 0.6174, 0.8478, 0.6535], ["O", 0.112, 0.15, 0.0142], ["Al", 0.0784, 0.273, 0.5378], ["Er", 0.138, 0.3984, 0.7772], ["O", 0.0353, 0.118, 0.5537], ["O", 0.3723, 0.1303, 0.9204], ["O", 0.6117, 0.3275, 0.1457], ["O", 0.0843, 0.7229, 0.2179], ["O", 0.3452, 0.5014, 0.476]]}, "run_times": ["r²SCAN and HSE06 on the channel in our DFT code, 2 runs (3 to 12 atoms): 24 to 45 s each on 16 vCPUs (AMD EPYC, Intel Xeon).", "melt and quench of the film with PET-MAD, 16 runs (152 atoms): 2,171 to 4,158 s each on 4 vCPUs (AMD EPYC).", "relaxation of the sheet on the film with PET-MAD and D3, 16 runs (188 atoms): 579 to 1,018 s each on 4 vCPUs (AMD EPYC).", "r²SCAN+rVV10 relaxation of the stack in our DFT code, 16 runs (188 atoms): 88 to 176 s each on 16 vCPUs (AMD EPYC, Intel Xeon).", "melt, quench and vibrations of the glass with PET-MAD, on its energy's gradient, 6 runs (115 atoms): 2,101 to 4,535 s each on 4 vCPUs (AMD EPYC, Intel Xeon).", "r²SCAN relaxation of the glass in our DFT code, 6 runs (115 atoms): 203 to 601 s each on 16 vCPUs (AMD EPYC, Intel Xeon).", "levels of the glass in our DFT code, once with HSE06 and twice with dielectric-dependent PBE0, 6 runs (115 atoms): 159 to 315 s each on 16 vCPUs (AMD EPYC, Intel Xeon)."]}